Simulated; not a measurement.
{"formula": "VMnRu", "space_group": "I4mm", "property": "optical response and colour of a metal", "method": {"name": "r²SCAN", "program": "dft", "known_error": "In our tests on 21 metals, its reflectance near 633 nm missed the measured one by 4 percentage points in the median, but by 19 to 28 in copper, TiN and AuAl₂, and in an earlier test by 38 in VN."}, "notes": ["The spectrum is that of independent particles, without local fields or spin–orbit coupling. The free electrons' damping isn't calculated, but taken as 0.1 eV. The transitions between bands are smeared by 0.1 eV, and their lifetimes, which would smooth peaks and dips, are left out.", "A reflectance is a flat surface's at normal incidence, and the colour is that of its mirror reflection in daylight. They and ε are means over polarisations. The film is free-standing and has that mean ε, and the sunlight is AM1.5G. The sphere is far smaller than the wavelength, and a value for a range is a mean over photon energy.", "These are the figures of the magnetic order that is given, and can change much with that order. The plasma energy and colour can be far off if the moments are false.", "The lowest plasmon is taken as the first energy at which ε₁ rises through zero with an ε₂ under 2, or under 5 if that zero is sharp. The strongest peak of energy loss can lie far higher. Over 8 eV ε₁ often grazes zero, so the plasmon can be many eV wide, and another zero could have counted. Its energy hasn't been tested against measurement.", "The remaining notes are on the crystal's structure and ground state.", "r²SCAN can give a metal moments that are too large, or that the real one lacks, and can choose the wrong order.", "r²SCAN's large moments on Mn made several metals' volumes over 5% too large in our tests."], "values": {"unscreened_plasma_energy_of_free_electrons_eV": 3.18, "least_unscreened_plasma_energy_over_polarisations_eV": 2.28, "polarisation_of_plasmon_and_onset": "across c", "lowest_plasmon_eV": 11.7, "interband_onset_eV": null, "reflectance_percent": {"450 nm": 62, "550 nm": 58, "633 nm": 62, "650 nm": 62}, "permittivity_at_633_nm": {"ε1": 6.7, "ε2": 39}, "interband_ε2": {"0.5 eV": 32, "0.75 eV": 30, "1 eV": 27, "1.25 eV": 34, "1.5 eV": 39, "2 eV": 37, "3 eV": 25, "5 eV": 12}, "colour_CIELAB": {"L*": 82, "a*": 1, "b*": -2, "C*": 2}, "sunlight_absorbed_by_an_opaque_piece_percent": 40, "daylight_through_a_10_nm_film_percent": 12, "width_of_hyperbolic_range_eV": 0.0, "absorption_of_a_small_sphere_in_water_um2_per_um3": {"400 to 700 nm": 7.9, "700 to 1350 nm": 2.5}, "mean_interband_ε2_from_800_to_2500_nm": 32}, "structure": {"cell": {"a": 3.018, "c": 9.012}, "sites": [["V", "2a", 0, 0, 0], ["Mn", "2a", 0, 0, 0.3299], ["Ru", "2a", 0, 0, 0.6488]], "relaxed_in": "r²SCAN", "starting_structure": "a calculated one from the Alexandria database"}, "ground_state": {"method": "r²SCAN", "program": "dft", "energy_above_hull_meV_per_atom": 23, "magnetic_order": "antiferromagnetic"}, "notes_on_the_results": {"notes": ["The free electrons' plasma energy is 3.18 eV (3.5 across c and 2.3 along c). The plasmon is given for light polarised across c, where the crystal conducts best. That polarisation's ε₁ first rises through zero at 0.58 eV, but with an ε₂ of 36 that is too damped to count as a plasmon. The lowest zero that is sharp, or has little loss, is the plasmon at 11.70 eV.", "Up to 8 eV, the mean ε₂ of the transitions between bands has a local peak of 42 at 1.8 eV. For light polarised across c, the ε₂ of the transitions between bands is already over 1 at 0.3 eV, the lowest energy that is looked at, so no onset is given. A clear window, in which it stays under 1 just above the plasmon, is looked for only where the plasmon lies under 5 eV.", "At 633 nm, depending on the polarisation, it reflects 62% across c and 60% along c, a contrast of 2 points.", "The absorption of a small sphere of it in water has no strong, clear peak between 0.5 and 5 eV, but rises to 40 μm² per μm³ by 5 eV. The sphere's plasmon needs ε₁ near −3.5 and a small ε₂.", "From 2.46 eV to 2.79 eV, ε₁ is negative for one polarisation and positive for another, and that is the widest of several such stretches. But to count as hyperbolic it has to be larger in size than ε₂ in both, and no such range is 0.05 eV wide. Within that stretch it comes nearest at 2.61 eV, where ε is −6.9 + 33i across c and 7.0 + 34i along c."]}, "run_times": {"this_property": ["r²SCAN single point with independent-particle optics (6 atoms, 1,024 k-points, 102 bands, k·p interpolation between the k-points, spin-polarised): 4.0 min on 4 vCPUs (Intel Xeon)."]}}